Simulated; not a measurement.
{"material": "amorphous SiO₂/largely crystalline HfO₂ with an oxide layer of Mg, at 3.6×10¹⁴ cations/cm²", "family": "thinner and thicker dipole layers between amorphous silica and largely crystalline hafnia", "design": {"dopant": "Mg", "codopant": null, "share": 50, "cations": 4}, "added_cations_1e14_per_cm2": {"Mg": 3.63}, "method": "Learned potentials made this structure. NEP89 quenched the two films, and PET-MAD relaxed them, and then, with every mass set to 25 u, melted the middle of the stack at 5000 K, held it at 3200 K for 4.5 ps, cooled it to 1400 K in 9 ps and then to 100 K, and relaxed it. r²SCAN at 500 eV (PAW, Γ point, dipole correction) then relaxed it for up to 12 steps, towards 0.12 eV/Å. Atoms tagged 0 stayed where the potentials put them, and those tagged 2 moved as one body. The undoped stacks' and crystalline oxides' values were calculated beforehand in the DFT code, with the same PAW files. A threshold shift is the vacuum step of a blank, which is the same stack with a layer of HfO₂, less this stack's. The blank's layer has as many cations as this one. What HSE06 adds to the blank is taken from a blank with eight. No cell was tested for whether bonds still join the silica to the hafnia.", "check_against_measurements": "At this dose the method failed its check. With La, Al and Y, mean shifts from the blank were 0.165 V off, where predicting no shift gives 0.166, though the three came out in the measured order. From the stack with no layer, which wasn't the check's zero, they were 0.05 V off. The measured values were interpolated or scaled from other doses, and the other elements and quantities are unchecked at this one. Measured with Mg alone, in other stacks: −0.2 V (Ritzenthaler et al., ICICDT 2015) and −0.5 V (Sato et al., VLSI Symposium 2008), both at unknown doses.", "limits": "There is no silicon channel, gate metal or fixed charge, and the layer was put at the interface by hand. The potentials have no explicit long-range electrostatics. PET-MAD's energies favour large dipoles more than r²SCAN's do, so it probably exaggerates differences between layers. The slab's free faces can set its gap. The melt's height is fixed by an assumed volume for each oxide, which the added thickness mostly repeats.", "note": "This is one small glass. Its step scatters from glass to glass by 0.6 to 1.2 V, depending on the layer, so only the mean of many is a prediction. A state's shares are as the DFT code divides it among the atoms, and another division would give other shares.", "zero_of_the_shifts": "The blank only adds HfO₂ to HfO₂, which should shift nothing, yet its vacuum step lies 0.21 ± 0.05 V from that of the stack with no layer, for an unknown cause. So the zero of these shifts is unsure by about that much, and those from the blank were mostly more negative than the measured ones.", "threshold_shift_of_all_cells_V": {"mean": -0.235, "standard_error": 0.078, "cells": 127, "mean_from_the_stack_with_no_layer": -0.021}, "r2SCAN": {"vacuum_step_hafnia_less_silica_eV": -0.66, "slab_gap_eV": 4.038, "highest_filled_state_shares": {"Si": 0.0, "O": 0.94, "Hf": 0.06, "Mg": 0.0}, "lowest_empty_state_shares": {"Si": 0.08, "O": 0.61, "Hf": 0.2, "Mg": 0.11}, "threshold_shift_V": -0.028, "largest_force_left_eV_per_angstrom": 0.059, "dopants": {"Mg": {"effective_coordination_number": 3.92, "oxygen_bond_angstrom": 1.994, "share_of_its_oxygens_on_Si": 0.69, "share_of_its_oxygens_on_Hf": 0.69}}, "Si_O_Si_bridges": 40, "oxygens_on_one_Si": 16, "O_O_bonds": 0}, "structure_from_the_learned_potentials": {"cell_angstrom": [10.5, 10.5, 27.0], "elements": "Si O O O O O O O O O Si O Si O O Si Si Si O O O O Si O O O O O Si O O Si O O O Si Si O O O O O O O O Si O Si O O Si Si Si O Si Si Si Si O O Si O O Si O O O Si O O Si O O O Hf Hf Hf O O Hf Hf O O O O Hf O O O Hf O O Hf O O O Hf O O Hf Hf Hf O Hf O O O O Hf O Hf O O O Hf Hf O O O O Hf O Hf O Hf O O O O Hf O O O O O O O Hf O O O O Hf Hf Mg O O Mg O Mg Mg O", "tags": "10111111100010110000100100100100111111000100100010111111100011001100011121121111111122221112121212122121122122222111212221212212122211211121122211111111", "positions_angstrom": [[6.618, 4.099, 11.367], [1.604, 3.578, 8.432], [9.182, 1.458, 9.483], [10.016, 3.947, 9.899], [7.491, 4.949, 12.42], [8.099, 9.661, 9.636], [8.404, 0.715, 16.023], [5.876, 4.816, 10.146], [3.801, 1.006, 11.231], [5.848, 6.997, 8.795], [1.526, 3.075, 6.899], [8.261, 9.441, 5.168], [9.104, 2.748, 10.446], [1.726, 1.472, 6.834], [9.565, 6.311, 14.155], [10.009, 7.528, 15.249], [8.939, 3.014, 5.814], [4.393, 4.19, 6.841], [9.164, 0.213, 7.291], [5.529, 4.785, 5.783], [1.735, 0.257, 9.837], [5.599, 0.946, 5.997], [9.341, 0.075, 5.674], [7.352, 2.209, 13.987], [7.541, 5.536, 7.353], [2.897, 3.779, 6.236], [2.63, 2.036, 15.793], [0.413, 10.182, 5.412], [8.28, 0.438, 8.612], [1.696, 7.178, 12.122], [4.138, 5.215, 8.074], [7.196, 8.347, 5.8], [1.505, 5.514, 10.202], [8.906, 8.312, 11.694], [1.227, 0.805, 12.302], [10.446, 1.518, 12.952], [1.453, 9.287, 9.233], [4.822, 1.536, 14.129], [1.435, 9.415, 7.652], [3.192, 10.084, 5.764], [8.231, 4.339, 5.111], [9.675, 2.451, 11.908], [5.116, 2.912, 7.537], [6.744, 0.899, 8.327], [8.463, 6.972, 9.493], [7.1, 5.345, 5.793], [7.702, 2.66, 6.838], [7.386, 6.855, 8.296], [2.437, 8.11, 9.729], [7.171, 6.848, 5.113], [1.146, 3.978, 9.892], [4.885, 5.833, 9.39], [1.046, 2.338, 15.662], [7.545, 3.051, 10.558], [2.214, 1.232, 11.054], [9.013, 8.375, 10.084], [8.019, 0.784, 14.505], [1.708, 10.411, 6.395], [7.702, 8.119, 7.33], [9.097, 1.572, 5.023], [5.808, 2.751, 13.787], [5.534, 3.901, 14.911], [4.488, 10.1, 7.993], [6.295, 1.896, 7.135], [0.008, 8.698, 9.674], [3.104, 9.419, 12.641], [5.653, 8.899, 5.818], [4.717, 10.113, 6.384], [10.487, 3.394, 6.325], [1.829, 2.823, 10.822], [2.37, 6.804, 10.707], [3.914, 6.315, 10.586], [4.66, 5.955, 21.977], [3.842, 7.085, 16.981], [2.502, 8.212, 14.016], [6.099, 9.458, 20.45], [7.82, 5.319, 14.367], [3.639, 4.431, 16.651], [7.023, 10.091, 13.936], [4.578, 2.547, 16.553], [2.408, 0.708, 17.804], [3.239, 6.383, 14.244], [3.472, 2.466, 18.223], [7.174, 5.948, 18.134], [2.219, 5.957, 21.926], [0.849, 2.457, 20.445], [9.911, 9.456, 21.977], [4.984, 0.708, 20.159], [6.328, 8.606, 17.013], [4.499, 5.849, 15.56], [0.572, 0.928, 16.388], [10.233, 7.707, 20.162], [4.763, 10.357, 12.96], [4.986, 7.706, 20.164], [0.406, 8.367, 14.171], [10.235, 4.208, 20.161], [9.589, 0.698, 17.785], [2.219, 2.457, 21.918], [6.341, 6.523, 14.842], [8.765, 4.205, 21.554], [6.102, 2.456, 20.455], [7.746, 3.955, 17.817], [9.911, 5.956, 21.977], [4.423, 9.117, 16.631], [2.421, 8.956, 15.922], [4.985, 4.205, 20.163], [2.26, 0.704, 19.963], [0.758, 3.771, 16.335], [0.85, 5.958, 20.451], [2.219, 9.46, 21.924], [3.513, 4.204, 21.551], [7.47, 2.459, 21.933], [7.513, 4.202, 19.97], [4.743, 8.913, 14.554], [1.917, 7.859, 17.758], [7.948, 7.816, 17.763], [7.512, 0.712, 19.97], [1.026, 2.251, 18.434], [7.512, 7.706, 19.969], [4.66, 9.456, 21.974], [3.513, 0.705, 21.549], [8.733, 9.484, 18.296], [6.099, 5.955, 20.453], [6.107, 2.912, 17.822], [3.514, 7.705, 21.552], [7.469, 9.46, 21.924], [3.368, 9.375, 18.297], [2.263, 4.208, 19.965], [0.895, 9.661, 18.32], [8.764, 7.706, 21.553], [9.913, 2.455, 21.974], [10.233, 0.706, 20.159], [8.217, 4.305, 15.924], [1.409, 5.92, 18.369], [4.66, 2.454, 21.977], [0.26, 7.307, 16.624], [9.245, 0.463, 13.382], [2.038, 4.039, 17.857], [7.47, 5.958, 21.926], [8.898, 2.453, 18.244], [4.455, 0.575, 16.791], [2.262, 7.706, 19.968], [0.85, 9.457, 20.449], [8.765, 0.706, 21.554], [4.998, 0.056, 9.764], [0.37, 2.41, 14.194], [8.515, 7.986, 15.716], [7.798, 9.882, 12.088], [5.562, 3.267, 12.28], [10.33, 7.323, 12.585], [6.726, 8.461, 14.991], [5.99, 10.069, 11.432]]}, "structure_after_r2SCAN": {"cell_angstrom": [10.5, 10.5, 27.0], "elements": "Si O O O O O O O O O Si O Si O O Si Si Si O O O O Si O O O O O Si O O Si O O O Si Si O O O O O O O O Si O Si O O Si Si Si O Si Si Si Si O O Si O O Si O O O Si O O Si O O O Hf Hf Hf O O Hf Hf O O O O Hf O O O Hf O O Hf O O O Hf O O Hf Hf Hf O Hf O O O O Hf O Hf O O O Hf Hf O O O O Hf O Hf O Hf O O O O Hf O O O O O O O Hf O O O O Hf Hf Mg O O Mg O Mg Mg O", "tags": "10111111100010110000100100100100111111000100100010111111100011001100011121121111111122221112121212122121122122222111212221212212122211211121122211111111", "positions_angstrom": [[6.546, 4.045, 11.357], [1.604, 3.578, 8.432], [9.179, 1.469, 9.466], [9.99, 3.945, 9.911], [7.393, 4.904, 12.42], [8.083, 9.663, 9.636], [8.287, 0.69, 16.016], [5.825, 4.803, 10.149], [3.718, 0.959, 11.249], [5.848, 6.997, 8.795], [1.526, 3.075, 6.899], [8.261, 9.441, 5.168], [9.06, 2.747, 10.438], [1.726, 1.472, 6.834], [9.388, 6.264, 14.191], [9.857, 7.494, 15.257], [8.939, 3.014, 5.814], [4.393, 4.19, 6.841], [9.164, 0.213, 7.291], [5.529, 4.785, 5.783], [1.659, 0.257, 9.838], [5.599, 0.946, 5.997], [9.341, 0.075, 5.674], [7.233, 2.164, 13.968], [7.541, 5.536, 7.353], [2.897, 3.779, 6.236], [2.494, 2.074, 15.779], [0.413, 10.182, 5.412], [8.28, 0.438, 8.612], [1.613, 7.119, 12.115], [4.138, 5.215, 8.074], [7.196, 8.347, 5.8], [1.492, 5.504, 10.164], [8.869, 8.291, 11.691], [1.132, 0.794, 12.305], [10.342, 1.49, 12.958], [1.411, 9.284, 9.235], [4.704, 1.476, 14.102], [1.435, 9.415, 7.652], [3.192, 10.084, 5.764], [8.231, 4.339, 5.111], [9.592, 2.433, 11.908], [5.116, 2.912, 7.537], [6.744, 0.899, 8.327], [8.454, 6.959, 9.492], [7.1, 5.345, 5.793], [7.702, 2.66, 6.838], [7.386, 6.855, 8.296], [2.394, 8.12, 9.755], [7.171, 6.848, 5.113], [1.12, 3.966, 9.888], [4.867, 5.844, 9.392], [0.905, 2.317, 15.671], [7.493, 3.029, 10.526], [2.136, 1.214, 11.072], [8.986, 8.37, 10.087], [7.91, 0.748, 14.497], [1.708, 10.411, 6.395], [7.702, 8.119, 7.33], [9.097, 1.572, 5.023], [5.685, 2.695, 13.761], [5.415, 3.864, 14.866], [4.488, 10.1, 7.993], [6.295, 1.896, 7.135], [-0.033, 8.682, 9.638], [3.003, 9.364, 12.639], [5.653, 8.899, 5.818], [4.717, 10.113, 6.384], [10.487, 3.394, 6.325], [1.782, 2.81, 10.828], [2.329, 6.794, 10.706], [3.887, 6.341, 10.578], [4.483, 5.91, 21.983], [3.718, 7.051, 17.01], [2.381, 8.164, 14.02], [5.922, 9.414, 20.457], [7.663, 5.227, 14.396], [3.519, 4.4, 16.679], [6.918, 10.051, 13.93], [4.432, 2.516, 16.567], [2.27, 0.667, 17.832], [3.134, 6.354, 14.29], [3.332, 2.428, 18.238], [7.062, 5.906, 18.096], [2.041, 5.912, 21.932], [0.671, 2.413, 20.452], [9.734, 9.412, 21.983], [4.807, 0.663, 20.166], [6.19, 8.579, 17.037], [4.387, 5.815, 15.602], [0.454, 0.893, 16.38], [10.056, 7.663, 20.169], [4.67, 10.288, 12.958], [4.808, 7.662, 20.17], [0.288, 8.283, 14.167], [10.057, 4.163, 20.167], [9.46, 0.657, 17.796], [2.041, 2.413, 21.925], [6.234, 6.477, 14.886], [8.587, 4.161, 21.56], [5.924, 2.412, 20.462], [7.617, 3.9, 17.843], [9.734, 5.912, 21.983], [4.284, 9.083, 16.645], [2.294, 8.877, 15.918], [4.807, 4.161, 20.169], [2.083, 0.66, 19.97], [0.59, 3.743, 16.355], [0.672, 5.913, 20.457], [2.041, 9.416, 21.93], [3.335, 4.16, 21.558], [7.292, 2.415, 21.939], [7.335, 4.158, 19.976], [4.64, 8.881, 14.567], [1.77, 7.807, 17.762], [7.816, 7.788, 17.781], [7.335, 0.668, 19.976], [0.868, 2.204, 18.431], [7.334, 7.662, 19.975], [4.482, 9.412, 21.981], [3.335, 0.661, 21.555], [8.59, 9.455, 18.318], [5.921, 5.911, 20.459], [5.976, 2.863, 17.817], [3.336, 7.661, 21.559], [7.292, 9.416, 21.93], [3.22, 9.332, 18.304], [2.085, 4.164, 19.971], [0.74, 9.619, 18.315], [8.586, 7.662, 21.559], [9.735, 2.411, 21.98], [10.056, 0.662, 20.165], [8.074, 4.217, 15.938], [1.267, 5.873, 18.371], [4.482, 2.41, 21.984], [0.108, 7.256, 16.63], [9.143, 0.432, 13.377], [1.888, 3.993, 17.86], [7.292, 5.913, 21.932], [8.752, 2.396, 18.281], [4.245, 0.542, 16.773], [2.084, 7.662, 19.975], [0.672, 9.412, 20.455], [8.587, 0.662, 21.56], [4.915, 0.024, 9.792], [0.24, 2.395, 14.197], [8.394, 8.028, 15.72], [7.715, 9.826, 12.098], [5.48, 3.19, 12.236], [10.229, 7.208, 12.602], [6.599, 8.429, 15.016], [5.901, 9.974, 11.43]]}, "run_times": ["melt and quench of 2 cells with the learned potential PET-MAD, 64 runs (152 atoms): 2,771 to 5,399 s each on 4 vCPUs (AMD EPYC, Intel Xeon).", "r²SCAN relaxation, 128 runs (152 atoms): 72 to 537 s each on 16 vCPUs (AMD EPYC, Intel Xeon).", "HSE06 single point, 4 runs (152 atoms): 340 to 747 s each on 16 vCPUs (AMD EPYC, Intel Xeon)."]}